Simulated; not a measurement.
{"formula": "Ni4RhCu4", "space_group": "I4/mmm", "property": "orbital make-up of the electronic states", "method": {"name": "r²SCAN, with Löwdin's projections of the states", "program": "our DFT code", "known_error": "In our tests on 61 crystals, our DFT code and VASP agreed within 0.05 eV on a centre and 1 point on a share nine times in ten, but another choice of orbitals often changes a share by 10 to 60% of itself, and typically moves a centre by 0.1 eV, or by 0.3 for an early metal's d and 0.7 for a metal's p."}, "notes": ["Our DFT code projects the states on free atoms' orbitals, made orthogonal by Löwdin's method, and our own script averages over energy, so counts and shares are approximate.", "A shell's centre is the mean energy of the middle 80% of its filled states, over all its element's atoms, and its marks are the means around their 10% and 90% points. Its count includes its share of the bonds, so a formally empty shell has one too.", "Energies are from the Fermi level, and states are counted down to −12 eV. A shell may have gaps between its marks, so its centre is a mean and needn't be a level. Weight in a distant band can pull a mark far out, and the centre too.", "Densities of states are of both spins, and are converged to about 5%, except beside narrow peaks and in dips. Those at the Fermi level are averaged over about 0.1 eV, so beside a steep edge they take in its tail.", "The rest of the states lies in shells that aren't named, such as most elements' outer s, or in no orbital, as between the atoms. Most metals' empty p shells aren't projected on, so their neighbours' counts and shares take in part of that weight.", "The remaining notes are on the crystal's structure and ground state.", "r²SCAN can give a metal moments that are too large, or that the real one lacks, and can choose the wrong order."], "caution": "The crystal's structure or ground state is in some doubt; see the notes after the results.", "values": {"filled_shells": {"Ni 3d": {"electrons_per_atom": 8.8, "centre_eV": -1.88, "lower_mark_eV": -4.0, "upper_mark_eV": -0.5}, "Rh 4d": {"electrons_per_atom": 8.5, "centre_eV": -2.94, "lower_mark_eV": -5.1, "upper_mark_eV": -0.5}, "Cu 3d": {"electrons_per_atom": 9.7, "centre_eV": -2.99, "lower_mark_eV": -4.5, "upper_mark_eV": -1.4}}, "states_at_the_fermi_level_per_eV_per_atom": 0.99, "mean_states_per_eV_per_atom_in_ranges_from_the_fermi_level": {"−1.5 to 0 eV": 1.73, "−0.3 to 0 eV": 1.14, "0 to 0.3 eV": 0.95, "0 to 1.5 eV": 0.47}, "shares_at_the_fermi_level_percent": {"Ni 3d": 60, "Rh 4d": 18, "Cu 3d": 10, "the rest": 12}, "states_at_the_fermi_level_per_eV_per_atom_of_its_element": {"Ni 3d": 1.35, "Rh 4d": 1.61, "Cu 3d": 0.22}}, "structure": {"cell": {"a": 7.549, "c": 3.581}, "sites": [["Ni", "8h", 0.3333, 0.3333, 0], ["Rh", "2a", 0, 0, 0], ["Cu", "8i", 0.3353, 0, 0]], "relaxed_in": "r²SCAN", "starting_structure": "a calculated one from the Alexandria database"}, "ground_state": {"method": "r²SCAN", "program": "our DFT code", "energy_above_hull_meV_per_atom": 73, "magnetic_order": "ferromagnetic", "kind_of_order_is_decided_in_this_method": false}, "notes_on_the_results": {"notes": ["Within 1.5 eV of the Fermi level the density of states, per eV and atom and averaged over about 0.1 eV, is highest (2.54) at −1.10 eV. Within 1.5 eV of the Fermi level it is lowest (0.24) at +1.25 eV.", "The remaining notes are on the crystal's structure and ground state.", "The magnetic order is undecided, since the lowest states are too close to rank with confidence.", "The ground state leaves out spin–orbit coupling, which is strong on Rh, and can change or remove the moments, and with them the order and any gap."]}, "run_times": {"this_property": ["Our DFT code, r²SCAN single point with density of states (9 atoms, 11×11×11 k-mesh, 20×20×20 k-mesh for the density of states, spin-polarised): 2.0 min on 16 vCPUs (Intel Xeon)."]}}